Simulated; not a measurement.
{"material": "amorphous SiO₂/largely crystalline HfO₂ with an oxide layer of 50% In and 50% Na", "family": "dipole layers between amorphous silica and largely crystalline hafnia", "design": {"dopant": "Na", "codopant": "In", "share": 50}, "added_cations_1e14_per_cm2": {"In": 3.63, "Na": 3.63}, "method": "Learned potentials made this structure. NEP89 quenched the two films, and PET-MAD relaxed them, and then, with every mass set to 25 u, melted the middle of the stack at 5000 K, held it at 3200 K for 4.5 ps, cooled it to 1400 K in 9 ps and then to 100 K, and relaxed it. r²SCAN at 500 eV (PAW, Γ point, dipole correction) then relaxed it for up to 12 steps, towards 0.12 eV/Å. Atoms tagged 0 stayed where the potentials put them, and those tagged 2 moved as one body. The undoped stacks' and crystalline oxides' values were calculated beforehand in the DFT code, with the same PAW files. A threshold shift is the vacuum step of a blank, which is the same stack with a layer of HfO₂, less this stack's.", "check_against_measurements": "This method missed its check: for six elements, differences between mean shifts were 0.32 V off, where 0.25 was allowed and predicting no change gives 0.44. That supports a large change's direction, and not its size. The other quantities are unchecked. No measured shift was compared for In. No measured shift was compared for Na.", "limits": "There is no silicon channel, gate metal or fixed charge, and the layer was put at the interface by hand. The potentials have no explicit long-range electrostatics. PET-MAD's energies favour large dipoles more than r²SCAN's do, so it probably exaggerates differences between layers. The slab's free faces can set its gap. The melt's height is fixed by an assumed volume for each oxide, which the added thickness mostly repeats.", "note": "This is one small glass. Its step scatters from glass to glass by 0.6 to 1.2 V, depending on the layer, so only the mean of many is a prediction. A state's shares are as the DFT code divides it among the atoms, and another division would give other shares.", "zero_of_the_shifts": "The blank only adds HfO₂ to HfO₂, which should shift nothing, yet its vacuum step lies 0.26 ± 0.05 V from that of the stack with no layer, for an unknown cause. So the zero of these shifts is unsure by about that much, and those from the blank were mostly more negative than the measured ones.", "threshold_shift_of_all_cells_V": {"mean": -0.918, "standard_error": 0.085, "cells": 128, "mean_from_the_stack_with_no_layer": -0.653}, "r2SCAN": {"vacuum_step_hafnia_less_silica_eV": -0.11, "slab_gap_eV": 3.729, "highest_filled_state_shares": {"Si": 0.0, "O": 0.95, "Hf": 0.04, "In": 0.01, "Na": 0.0}, "lowest_empty_state_shares": {"Si": 0.02, "O": 0.55, "Hf": 0.16, "In": 0.24, "Na": 0.02}, "threshold_shift_V": -1.137, "largest_force_left_eV_per_angstrom": 0.08, "dopants": {"In": {"effective_coordination_number": 4.84, "oxygen_bond_angstrom": 2.125, "share_of_its_oxygens_on_Si": 0.35, "share_of_its_oxygens_on_Hf": 0.75}, "Na": {"effective_coordination_number": 3.9, "oxygen_bond_angstrom": 2.413, "share_of_its_oxygens_on_Si": 0.56, "share_of_its_oxygens_on_Hf": 0.5}}, "Si_O_Si_bridges": 42, "oxygens_on_one_Si": 12, "O_O_bonds": 0}, "structure_from_the_learned_potentials": {"cell_angstrom": [10.5, 10.5, 28.0], "elements": "Si O O O O O O Si O Si O O Si O Si Si O O O O O O O Si O Si Si Si O Si O O Si O Si O O O Si Si O O O O O O Si Si O O O O O O Si Si O O O O O Si Si O O O O Si O Si O Si Hf O O Hf O O Hf Hf Hf O O Hf O O Hf O O O O O O Hf Hf O O Hf O O O O O O O O Hf O O Hf O O Hf Hf O O Hf O O O O O O Hf O Hf O O O Hf O O O Hf Hf Hf Hf O O O O O Hf Hf O O O O O In Na Na In Na O Na O In O In", "tags": "1110101010101110100110010101011000111110100101100001110011010011010000012111122211122211212122121112111211122212212212112221211112122121212122221111111111111111", "positions_angstrom": [[8.633, 2.678, 12.734], [3.307, 10.075, 10.085], [0.604, 5.378, 14.096], [4.388, 4.452, 6.036], [2.195, 8.031, 14.54], [7.135, 4.186, 5.968], [1.706, 1.385, 11.46], [8.097, 5.47, 6.344], [7.212, 2.307, 12.071], [2.338, 1.19, 5.78], [4.275, 1.168, 11.985], [5.652, 2.505, 7.413], [5.753, 7.671, 9.587], [6.821, 6.445, 9.932], [1.172, 4.456, 15.371], [0.326, 8.301, 8.405], [8.326, 7.939, 11.766], [5.387, 7.601, 8.013], [7.51, 8.94, 6.946], [8.533, 10.447, 11.232], [3.004, 8.522, 12.06], [2.685, 3.723, 7.748], [7.8, 0.941, 7.537], [0.806, 2.702, 11.022], [9.202, 10.196, 5.391], [6.497, 2.924, 10.746], [0.176, 9.542, 5.722], [1.04, 5.51, 12.525], [9.549, 5.746, 5.643], [3.226, 0.993, 10.84], [10.475, 6.365, 11.629], [5.148, 8.707, 5.751], [6.307, 1.23, 8.185], [0.181, 9.492, 7.337], [2.969, 8.538, 10.426], [6.335, 1.625, 9.731], [9.707, 8.077, 9.556], [4.22, 7.459, 10.146], [7.337, 5.138, 9.079], [5.132, 10.328, 6.008], [8.653, 4.196, 13.202], [1.743, 5.409, 5.808], [5.978, 4.854, 8.249], [1.303, 4.083, 11.724], [0.517, 6.892, 7.615], [3.411, 2.033, 9.577], [3.134, 7.491, 13.335], [0.481, 6.482, 6.041], [0.49, 7.967, 5.255], [2.345, 2.781, 5.322], [3.814, 0.568, 5.462], [6.479, 8.985, 10.141], [1.737, 8.254, 9.373], [9.844, 2.35, 11.605], [2.765, 4.144, 6.178], [6.256, 7.944, 6.683], [7.689, 3.928, 10.07], [6.418, 9.678, 12.671], [8.501, 5.274, 7.919], [5.263, 3.844, 11.071], [6.557, 0.323, 5.345], [7.849, 10.387, 6.276], [7.414, 9.34, 11.475], [0.363, 8.912, 11.861], [1.267, 0.123, 5.15], [0.942, 2.728, 9.397], [5.297, 0.058, 7.633], [2.272, 2.344, 8.493], [1.971, 1.234, 7.363], [5.749, 4.013, 6.859], [7.004, 6.656, 6.064], [9.871, 7.856, 11.203], [9.793, 2.139, 22.414], [6.517, 3.667, 19.039], [2.858, 9.262, 17.403], [1.944, 9.692, 15.578], [0.406, 0.019, 14.503], [3.395, 3.888, 22.841], [1.952, 7.386, 21.319], [4.543, 5.636, 22.407], [5.11, 0.409, 13.665], [7.055, 0.895, 18.898], [7.531, 7.128, 19.076], [9.791, 5.638, 22.423], [5.793, 5.637, 20.822], [5.835, 0.386, 22.789], [1.569, 2.115, 18.439], [5.228, 2.206, 14.384], [8.643, 7.389, 22.85], [5.764, 6.204, 16.871], [8.646, 0.395, 22.849], [5.36, 1.375, 16.959], [8.644, 3.887, 22.845], [4.541, 9.134, 22.413], [1.174, 8.937, 18.629], [0.542, 9.131, 20.838], [4.196, 0.398, 19.404], [8.201, 2.487, 18.139], [10.169, 2.139, 17.832], [0.586, 3.89, 22.788], [0.185, 9.304, 16.947], [7.358, 6.364, 14.465], [1.656, 1.322, 16.496], [3.07, 9.135, 21.025], [1.164, 5.224, 16.808], [10.441, 7.318, 18.818], [4.226, 9.025, 19.015], [8.322, 2.139, 21.026], [0.586, 0.388, 22.788], [7.208, 7.388, 21.316], [8.331, 1.009, 16.555], [3.394, 7.386, 22.84], [9.793, 9.138, 22.425], [7.154, 5.42, 18.094], [8.321, 9.14, 21.038], [3.067, 5.637, 21.024], [10.124, 1.426, 15.751], [0.549, 2.137, 20.832], [8.983, 4.22, 18.998], [7.596, 3.738, 16.696], [0.541, 5.641, 20.836], [3.073, 2.135, 21.031], [5.835, 3.893, 22.788], [5.108, 2.03, 18.831], [3.395, 0.384, 22.844], [6.656, 10.33, 16.839], [3.301, 0.272, 14.625], [1.528, 3.998, 19.214], [2.607, 3.817, 15.013], [7.209, 0.389, 21.321], [2.602, 7.572, 19.223], [8.32, 5.639, 21.035], [5.834, 7.383, 22.784], [0.078, 5.304, 18.611], [7.206, 3.89, 21.316], [6.104, 7.516, 15.35], [4.541, 2.136, 22.42], [8.946, 5.914, 17.02], [5.795, 2.143, 20.837], [5.736, 8.896, 17.876], [0.585, 7.389, 22.797], [5.796, 9.132, 20.831], [1.957, 3.886, 21.315], [1.958, 0.385, 21.317], [3.463, 2.833, 17.917], [7.734, 8.668, 16.14], [2.558, 6.1, 12.622], [1.58, 0.315, 19.26], [9.027, 1.591, 13.872], [8.557, 4.83, 15.172], [3.388, 5.688, 17.544], [3.944, 4.971, 9.722], [10.078, 0.123, 12.588], [7.371, 5.875, 12.267], [4.606, 7.243, 13.948], [4.15, 3.742, 13.03], [5.662, 9.649, 15.225], [3.673, 2.149, 15.806], [10.392, 3.407, 15.416], [8.916, 7.955, 17.564]]}, "structure_after_r2SCAN": {"cell_angstrom": [10.5, 10.5, 28.0], "elements": "Si O O O O O O Si O Si O O Si O Si Si O O O O O O O Si O Si Si Si O Si O O Si O Si O O O Si Si O O O O O O Si Si O O O O O O Si Si O O O O O Si Si O O O O Si O Si O Si Hf O O Hf O O Hf Hf Hf O O Hf O O Hf O O O O O O Hf Hf O O Hf O O O O O O O O Hf O O Hf O O Hf Hf O O Hf O O O O O O Hf O Hf O O O Hf O O O Hf Hf Hf Hf O O O O O Hf Hf O O O O O In Na Na In Na O Na O In O In", "tags": "1110101010101110100110010101011000111110100101100001110011010011010000012111122211122211212122121112111211122212212212112221211112122121212122221111111111111111", "positions_angstrom": [[8.608, 2.634, 12.666], [3.269, 10.074, 10.017], [0.597, 5.328, 14.001], [4.388, 4.452, 6.036], [2.137, 7.935, 14.434], [7.135, 4.186, 5.968], [1.667, 1.343, 11.41], [8.097, 5.47, 6.344], [7.177, 2.262, 12.035], [2.338, 1.19, 5.78], [4.265, 1.124, 11.926], [5.652, 2.505, 7.413], [5.754, 7.663, 9.581], [6.813, 6.433, 9.93], [1.134, 4.366, 15.256], [0.326, 8.301, 8.405], [8.309, 7.932, 11.733], [5.387, 7.601, 8.013], [7.51, 8.94, 6.946], [8.573, 10.422, 11.108], [3.021, 8.543, 12.026], [2.685, 3.723, 7.748], [7.8, 0.941, 7.537], [0.773, 2.669, 10.968], [9.202, 10.196, 5.391], [6.47, 2.918, 10.734], [0.176, 9.542, 5.722], [1.002, 5.47, 12.432], [9.549, 5.746, 5.643], [3.2, 0.972, 10.807], [10.409, 6.298, 11.547], [5.148, 8.707, 5.751], [6.307, 1.23, 8.185], [0.181, 9.492, 7.337], [2.964, 8.539, 10.397], [6.305, 1.619, 9.726], [9.684, 8.058, 9.52], [4.22, 7.461, 10.134], [7.335, 5.13, 9.079], [5.132, 10.328, 6.008], [8.633, 4.157, 13.112], [1.743, 5.409, 5.808], [5.978, 4.854, 8.249], [1.28, 4.046, 11.645], [0.517, 6.892, 7.615], [3.404, 2.047, 9.579], [3.1, 7.438, 13.243], [0.481, 6.482, 6.041], [0.49, 7.967, 5.255], [2.345, 2.781, 5.322], [3.814, 0.568, 5.462], [6.493, 8.986, 10.08], [1.732, 8.234, 9.354], [9.809, 2.323, 11.526], [2.765, 4.144, 6.178], [6.256, 7.944, 6.683], [7.673, 3.904, 10.054], [6.441, 9.716, 12.579], [8.501, 5.274, 7.919], [5.259, 3.864, 11.074], [6.557, 0.323, 5.345], [7.849, 10.387, 6.276], [7.436, 9.345, 11.404], [0.37, 8.839, 11.802], [1.267, 0.123, 5.15], [0.914, 2.694, 9.348], [5.297, 0.058, 7.633], [2.272, 2.344, 8.493], [1.971, 1.234, 7.363], [5.749, 4.013, 6.859], [7.004, 6.656, 6.064], [9.845, 7.808, 11.159], [9.696, 1.963, 22.249], [6.448, 3.484, 18.903], [2.779, 9.123, 17.264], [1.895, 9.599, 15.46], [0.372, -0.056, 14.382], [3.298, 3.712, 22.676], [1.855, 7.211, 21.154], [4.446, 5.46, 22.242], [5.096, 0.367, 13.599], [6.973, 0.692, 18.756], [7.455, 6.988, 18.933], [9.694, 5.462, 22.258], [5.696, 5.461, 20.657], [5.738, 0.21, 22.623], [1.492, 1.958, 18.31], [5.204, 2.163, 14.307], [8.546, 7.214, 22.684], [5.662, 5.993, 16.811], [8.549, 0.219, 22.684], [5.319, 1.237, 16.807], [8.547, 3.711, 22.679], [4.445, 8.958, 22.248], [1.107, 8.776, 18.473], [0.445, 8.956, 20.672], [4.122, 0.205, 19.232], [8.128, 2.323, 18.01], [10.107, 2.012, 17.692], [0.489, 3.714, 22.622], [0.113, 9.196, 16.808], [7.225, 6.239, 14.44], [1.603, 1.212, 16.367], [2.973, 8.959, 20.86], [1.117, 5.105, 16.701], [10.372, 7.168, 18.674], [4.15, 8.825, 18.849], [8.225, 1.964, 20.86], [0.489, 0.212, 22.622], [7.111, 7.213, 21.151], [8.267, 0.87, 16.429], [3.298, 7.21, 22.675], [9.696, 8.962, 22.26], [7.073, 5.25, 17.991], [8.224, 8.965, 20.873], [2.97, 5.461, 20.859], [10.06, 1.328, 15.634], [0.452, 1.962, 20.667], [8.916, 4.051, 18.863], [7.548, 3.587, 16.579], [0.444, 5.465, 20.671], [2.976, 1.96, 20.866], [5.739, 3.717, 22.623], [5.032, 1.838, 18.686], [3.298, 0.209, 22.679], [6.602, 10.178, 16.723], [3.265, 0.176, 14.516], [1.463, 3.849, 19.056], [2.562, 3.722, 14.885], [7.112, 0.214, 21.156], [2.528, 7.387, 19.061], [8.223, 5.464, 20.87], [5.738, 7.207, 22.618], [-0.01, 5.156, 18.481], [7.109, 3.714, 21.151], [5.981, 7.383, 15.347], [4.444, 1.961, 22.255], [8.884, 5.769, 16.92], [5.698, 1.967, 20.672], [5.602, 8.672, 17.63], [0.488, 7.213, 22.632], [5.699, 8.957, 20.666], [1.86, 3.71, 21.15], [1.861, 0.21, 21.152], [3.405, 2.69, 17.797], [7.671, 8.528, 16.02], [2.507, 6.098, 12.454], [1.498, 0.152, 19.102], [8.986, 1.527, 13.781], [8.491, 4.728, 15.09], [3.275, 5.201, 17.816], [3.879, 4.992, 9.812], [10.103, 0.087, 12.47], [7.304, 5.867, 12.246], [4.556, 7.118, 13.848], [4.264, 3.873, 13.115], [5.613, 9.533, 15.092], [3.614, 2.057, 15.685], [10.361, 3.313, 15.284], [8.848, 7.812, 17.439]]}, "run_times": ["melt and quench of 2 cells with the learned potential PET-MAD, 64 runs (160 atoms): 1,886 to 6,805 s each on 4 vCPUs (AMD EPYC, Intel Xeon).", "r²SCAN relaxation, 128 runs (160 atoms): 115 to 591 s each on 16 vCPUs (AMD EPYC, Intel Xeon).", "HSE06 single point, 4 runs (160 atoms): 429 to 851 s each on 16 vCPUs (AMD EPYC, Intel Xeon)."]}